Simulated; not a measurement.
{"formula": "CdF2", "space_group": "Fm-3m", "property": "sound speeds, the Debye temperature, and rough estimates of the thermal conductivity", "method": {"name": "Christoffel's equation for sound, starting from the crystal as relaxed in r²SCAN", "program": "dft", "run_in": "r²SCAN", "by_quantity": ["Debye temperature, longitudinal speed of sound, transverse speed of sound: r²SCAN, from the elastic constants"], "in_general": "The elastic constants, from strained cells in the ground state's own method, give the speeds and the Debye temperature. Cahill's model gives the conductivity of a glass, and Slack's formula a rough one for the crystal, with no scattering calculated and the anharmonicity guessed from Poisson's ratio. In our test on 51 measured crystals, with r²SCAN's elastic constants, Slack's was typically off by a factor of 2.6, either way. The ground state's own program gives the stresses. Our own scripts fit the elastic constants to them, and apply the published formulas."}, "values": {"longitudinal_sound_speed_of_a_polycrystal_in_km/s": 4.99, "shear_sound_speed_of_a_polycrystal_in_km/s": 2.33, "Debye_mean_of_the_sound_speeds_in_km/s": 2.58, "highest_sound_speed_in_any_direction_in_km/s": 5.47, "lowest_sound_speed_in_any_direction_in_km/s": 1.94, "acoustic_impedance_of_a_polycrystal_in_MRayl": 31.9, "Debye_temperature_from_the_elastic_constants_in_K": 326, "least_lattice_thermal_conductivity_at_300_K_by_Cahill's_model_in_W/(m_K)": 0.87, "lattice_thermal_conductivity_at_300_K_by_Slack's_formula_in_W/(m_K)": 3.9}, "structure": {"cell": {"a": 5.388}, "sites": [["Cd", "4a", 0, 0, 0], ["F", "8c", 0.25, 0.25, 0.25]], "relaxed_in": "r²SCAN", "starting_structure": "a measured one from the Crystallography Open Database"}, "notes_on_the_results": {"notes": ["Sound, from the elastic constants by the DFT code's r²SCAN: in a polycrystal 4.99 km/s lengthwise and 2.33 in shear, from a bulk modulus of 113 GPa, a shear modulus of 34.5 GPa and a density of 6.39 g/cm³. Its acoustic impedance is 31.9 MRayl.", "The three waves' speeds in km/s are 5.47, 1.94 and 1.94 along a. Over all directions they range from 1.94 to 5.47.", "Debye temperature: 326 K, from a mean speed of 2.58 km/s, which is over the single crystal's directions and weights the slowest waves most.", "Cahill's model gives 0.87 W/(m K) at 300 K for the conductivity that its lattice would have as a glass, which is roughly the least that it could have.", "Slack's formula gives 3.9 W/(m K) at 300 K, for 3 atoms in the primitive cell and a Grüneisen parameter of 2.23, which is only guessed from Poisson's ratio, 0.36. No scattering of phonons was calculated."]}, "run_times": {"this_calculation": ["r²SCAN relaxation in a fixed cell for the elastic constants, 2 runs (3 atoms, 8×8×8 k-mesh, 3 steps): 6 s each on 4 vCPUs (Intel Xeon)."]}}